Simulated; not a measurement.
{"formula": "TaV(PO4)3", "space_group": "R3c", "property": "surface energy and band edges", "of": {"face": "(1 0 -1 1)", "terminations": ["O, with P at 0.26 Å beneath it as cut", "O, with VO at 0.50 Å beneath it as cut"]}, "method": {"name": "r²SCAN+U (U = 1 eV on V) on a slab", "program": "dft"}, "notes": ["The cut parts a slightly buckled plane of atoms, and a face that ends in the whole plane can have very different values.", "The cut breaks 4.6 V–O (1.90 to 1.93 Å), 3.1 Ta–O (1.94 to 1.97 Å) and 1.5 P–O (1.55 Å) bonds per nm², for the two new faces together.", "The slab's two sides differ, so its energy and stress are their means, and any pair of numbers is in the order of the terminations.", "With a U, the d or f electrons at a face may have several states, and no other was sought.", "The slab is bare and stoichiometric. A learned potential (PET-OMat) chose its cut.", "The values leave out spin–orbit coupling.", "The remaining notes are on the crystal's structure and ground state.", "r²SCAN+U can choose the wrong magnetic order, or give one to a crystal that really has none.", "A U can give moments to a compound with one d electron that really has none, as it does the metal SrVO₃, and VO₂, whose ions really pair."], "caution": "Some of these results are doubtful; see the notes after them.", "structure": {"cell": {"a": 8.6, "c": 21.62}, "sites": [["Ta", "6a", 0, 0, -0.0014], ["V", "6a", 0, 0, 0.2181], ["P", "18b", 0.0561, 0.3777, 0.2775], ["O", "18b", 0.0201, 0.1931, 0.5531], ["O", "18b", 0.0357, 0.1933, 0.27], ["O", "18b", 0.1565, 0.4661, 0.6166], ["O", "18b", 0.1657, 0.467, 0.335]], "relaxed_in": "r²SCAN+U (U = 1 eV on V)", "starting_structure": "a guess, made by putting other elements into another crystal's structure, and relaxing or resizing it with learned potentials", "slab": {"atoms": 102, "thickness_A": 21.1, "surface_cell": {"a": 8.6, "b": 8.75, "gamma": 119.4}}}, "values": {"mean_surface_energy_J_per_m2": null, "ionisation_energy_eV": null, "electron_affinity_eV": null}, "ground_state": {"method": "r²SCAN+U", "program": "dft", "energy_above_hull_meV_per_atom": 0, "magnetic_order": "ferromagnetic", "kind_of_order_is_decided_in_this_method": false}, "notes_on_the_results": {"notes": ["As cut, the slab has an electric field inside, from a polar cut or from charge that passes between its sides, and it wasn't relaxed. Another termination of this face needn't have one. Such a field tilts a slab's levels, and makes its energy depend on its thickness. So its figures are unreliable, and none is given as a value.", "The remaining notes are on the crystal's structure and ground state.", "The magnetic order is undecided, since the lowest states are too close to rank with confidence.", "The gap depends on the order: in r²SCAN+U and on the same k-points, another state, with opposed spins and no net moment, has a gap that is 0.15 eV wider."], "on_the_method": {"known_error": "None applies, since it gives no value."}}, "run_times": {"this_property": ["The learned potential PET-OMat, first guess at the structure, which DFT may not use (34 atoms): 15 s on 4 vCPUs (AMD EPYC).", "The learned potential PET-OMat, screening and relaxations of candidate slabs, 7 runs: from 7 s (at most 96 atoms) to 23 min (at most 200 atoms, 10 faces) on 16 vCPUs, summing to 42 min.", "r²SCAN+U single point, 19 runs (spin-polarised): from 20 s (34 atoms, 36 k-points) to 45 min (102 atoms, 49 k-points, cell with vacuum) on 16 vCPUs, summing to 2.7 h.", "r²SCAN+U single point, 2 runs (spin-polarised, cell with vacuum): 40 min (170 atoms, 35 k-points) and 55 min (102 atoms, 49 k-points) on 32 vCPUs (Intel Xeon).", "r²SCAN+U relaxation in a fixed cell, 9 runs (spin-polarised): from 82 s (34 atoms, 36 k-points, 9 steps) to 12 min (102 atoms, 4 k-points, cell with vacuum, 14 steps) on 16 vCPUs, summing to 50 min.", "r²SCAN+U single point with band energies (102 atoms, 16 k-points, bands at 20 k-points, spin-polarised, cell with vacuum): 9.6 min on 16 vCPUs (Intel Xeon).", "r²SCAN+U single point with band energies (34 atoms, 16 k-points, bands at 1 k-point, spin-polarised): 32 s on 4 vCPUs (Intel Xeon).", "HSE06 single point (34 atoms, 16 k-points, spin-polarised): 31 s on 16 vCPUs (AMD EPYC).", "Together these used 122 vCPU-hours.", "These runs were for 5 cuts of its faces together."]}}